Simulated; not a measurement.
{"formula": "Y3Ir2Zn", "space_group": "P4/mmm", "property": "Bader charges", "method": {"name": "r²SCAN, with Bader's analysis of the density", "program": "our DFT code", "known_error": "In our tests on over 100 crystals, our DFT code's and VASP's mean charges of an element differed by 0.01 e in the median, and by about 0.3 e at most, in perchlorates, where our DFT code's match a calculation with all the electrons."}, "notes": ["Sites are numbered by element in the order of the structure's list, and are given only where an element's atoms differ by 0.05 e or more.", "A Bader charge is not an oxidation state: in a salt it's usually smaller, and in an alloy it also counts how the atoms share the space.", "Our own script averages the atoms' charges, and gives any maximum of the density on a bond between two like atoms of a non-metal or metalloid to those atoms.", "Electrons between the atoms, as in an electride, count as an atom's unless the density has a maximum there.", "The values leave out spin–orbit coupling."], "structure": {"cell": {"a": 3.455, "c": 10.458}, "sites": [["Y", "1a", 0, 0, 0], ["Y", "2g", 0, 0, 0.321], ["Ir", "2h", 0.5, 0.5, 0.1645], ["Zn", "1d", 0.5, 0.5, 0.5]], "relaxed_in": "r²SCAN", "starting_structure": "a calculated one from the Open Quantum Materials Database"}, "values": {"mean_charges_e": {"Y": 1.64, "Ir": -1.89, "Zn": -1.13}, "charges_of_unlike_sites_e": {"Y1": 1.7, "Y2": 1.61}, "mean_basin_volumes_Å3": {"Y": 14.8, "Ir": 27.7, "Zn": 25.0}}, "ground_state": {"method": "r²SCAN", "program": "our DFT code", "energy_above_hull_meV_per_atom": 54, "magnetic_order": "none"}, "run_times": {"this_property": ["Our DFT code, r²SCAN single point with Bader charges (6 atoms, 726 k-points): 14 s on 4 vCPUs (AMD EPYC)."]}}